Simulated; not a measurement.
{"title": "the first reaction of Cl• near the C–Si dimer bond of (*Si)₂(*SiCl)CCl, on Si(100)-(2×1), with one Cl on each dimer atom", "sort": "an etchant's first reaction at a bond", "process": "chemical etching, by neutral molecules or atoms in a vacuum, with no ions, light or solvent", "equation": "the surface + Cl(g) → Cl (on its neighbour Si52), with the surface's C49–Si52 (the named bond) parted", "notation": "A star marks an atom that is bound to the rest of the solid, a dot a dangling bond, and (g) one molecule or atom in the gas.", "surface": "Si(100)-(2×1), with one Cl on each dimer atom. C took the place of the reacting Si atom.", "molecules": ["Cl, chlorine atom"], "method": {"slab": "The slab was cut from the bulk crystal, with 7 atomic layers and an H-capped back. The lowest 2 layers and their H are held. For this record DFT relaxed all but the 32 held atoms of the slab's 80 (Si₅₅CH₁₆Cl₈), in a periodic cell of 10.87 by 10.87 Å at 90° (1.18 nm²) that is 27.5 Å high.", "dft": "Plane-wave PAW DFT, with a cutoff of 510 eV (around which the plane waves fade out), a 2×2 mesh of k-points shifted from Γ by 0.5 and 0.5 of a step, Gaussian smearing of 0.01 eV and a dipole correction. Each gas is one molecule in a box, at the same cutoff. Structures were converged on r²SCAN+rVV10's own forces, to 0.03 eV/Å unless a doubt says otherwise, by our optimiser, in which a learned potential only chooses the next point. Each energy is then a single point with a search for lower electronic states, magnetic ones included. The values in HSE06-D3(BJ), rev-vdW-DF2 and RPBE are such single points on r²SCAN+rVV10's structures, and not those methods' own minima or saddles. RPBE has no dispersion term, so can put a state that dispersion binds, as it does a large adsorbed molecule, far too high.", "search": "Paths were searched with the potential PET-MAD (PET-MAD-S 1.6, learned from r²SCAN without spin), with D3(BJ) added. From 2 choices of reacting atoms it relaxed 95 poses with the bonds half made, tried to climb from 19 of them to saddles, and drove the bonds from 10 other starts, and found 7 paths, repeats included. The choices were of these sorts: at the reacting atom; at its neighbour. 2 of the lowest paths were then tried in DFT. The record gives one that runs downhill from the gas if there is one, and otherwise the lowest, preferring those without side reactions. Each saddle has a negative curvature in DFT, and was followed down on both sides. A lower path, or another reaction altogether, may exist. Any barrier between the gas and the path's start wasn't searched for in DFT. Beside those counts, a second search from 34 new starts, with another learned potential, offered DFT one further path. The path that is given came from it. Paths that begin after some other reaction were refused. That was so for 3 of the first search's tries, so another reaction may come first. DFT also relaxed an adsorbed form that an earlier search had met on this surface, for this step or another. That gave the adsorbed complex.", "clusters": "A value “on a cluster” is the slab's in HSE06-D3(BJ), plus the named method's less HSE06-D3(BJ)'s on CH16Cl3Si11, which is cut from each structure around the reacting atoms, with H on its 16 cut bonds. A gas is its own cluster. Those runs are the DFT code's, all-electron and scalar-relativistic, with the functionals in x2c-TZVPPall with added diffuse functions, and with no counterpoise correction. Whatever the cluster leaves out, such as most of a molecule's binding by dispersion, stays the hybrid's. As a test of the cut, the change from r²SCAN+rVV10 to HSE06-D3(BJ) in the reaction energy differs by 0.01 eV between cluster and slab, or 0% of that value.", "zero_point_terms": "They are harmonic, from the vibrations of 6 atoms at and around the reacting bonds, with all the others held.", "warnings": "The optimiser's points go through the program's interface for dynamics, which can warn of a trajectory's energy whenever the search jumps to an unrelated structure. A real change of electronic state at a given structure shows against its single point, and is then listed as a doubt."}, "known_errors": ["For five abstractions of H from silanes and germane by H or Br atoms in the gas, whose measured activation energies are 0.03 to 0.22 eV, r²SCAN+rVV10 and HSE06-D3(BJ) gave no barrier, and CCSD(T) on r²SCAN+rVV10's paths was 67% too low, so all missed our mark. The highest step of one atom's removal didn't predict the measured activation energies of eight whole etches of Si and SiO₂, and missed our mark. Three of those, all by halogens or their atoms, had a stage for which no path to a stable product was found, and the other five were off by 0.8 eV on average (about 80%).", "In a random 44 steps with a whole barrier, a harder search from another seed moved that by a mean 0.04 eV (3%), and lowered no highest saddle by over 0.05 eV, but in two it found only a barrier 0.3 or 0.5 eV (5 or 48%) higher. Of eight with a partial or stray path, it lowered one by 1.05 eV (75% of those barriers' mean). Of 11 with no barrier, it gave a saddle in one. ", "Energies are electronic ones, extrapolated to no smearing, with no zero-point, thermal or entropy terms and no spin–orbit coupling. They hold for this slab and coverage, and the slab's size wasn't varied for this case.", "Only this bond was searched, so the etchant may react more easily at another. "], "doubts": ["Semilocal DFT spreads an unpaired electron too widely, which usually lowers a radical's barriers, and can remove them.", "Spin–orbit coupling is left out. It lowers a free halogen atom more than a bound one, so energies from the gas are too low, slightly for Cl and most for I.", "Some of these results are doubtful; see the notes after them."], "reacting_bonds": {"mechanism_searched": "A search for the cleavage of just this bond found no path from the whole etchant and surface. So this one asked only for the radical's binding to either of its atoms, and the equation tells what followed.", "how_the_search_began": "at its neighbour", "bonds_to_form": ["Si52–Cl81"]}, "outcome": "Two saddles were found on the path. The etchant first binds elsewhere (Si43–Cl81), so the path includes its moves there and back.", "values": [{"quantity": "barrier, from where the etchant first binds", "definition": "The energy of saddle 2 less that of intermediate 1. It's the path's largest rise from a minimum to a later saddle.", "eV": {"r²SCAN+rVV10": 0.65, "HSE06-D3(BJ)": 0.73, "rev-vdW-DF2": 0.58, "RPBE": 0.57, "ωB97M-V on a cluster": 0.87}, "agreement": "The slab's 3 methods with dispersion span 0.15 eV, or 23% of r²SCAN+rVV10's value.", "zero_point_term_to_add_eV": {"r²SCAN+rVV10": -0.03}}, {"quantity": "saddle's energy from the gas", "definition": "The energy of saddle 1 less that of the reactants apart. It's negative where the saddle lies below the gas's level.", "eV": {"r²SCAN+rVV10": -0.29, "HSE06-D3(BJ)": -0.2, "rev-vdW-DF2": -0.41, "RPBE": 0.02, "ωB97M-V on a cluster": -0.15}, "agreement": "The slab's 3 methods with dispersion agree on the sign, and span 0.21 eV, or 72% of r²SCAN+rVV10's value.", "zero_point_term_to_add_eV": {"r²SCAN+rVV10": 0.01}}, {"quantity": "reverse barrier, for a part of the step", "definition": "The energy of saddle 1 less that of the path's end. It's the largest such rise on the way back from the path's end.", "eV": {"r²SCAN+rVV10": 2.12, "HSE06-D3(BJ)": 2.1, "rev-vdW-DF2": 1.81, "RPBE": 1.46, "ωB97M-V on a cluster": 2.08}, "agreement": "The slab's 3 methods with dispersion span 0.31 eV, or 15% of r²SCAN+rVV10's value.", "zero_point_term_to_add_eV": {"r²SCAN+rVV10": -0.03}}, {"quantity": "adsorption energy", "definition": "The energy of the adsorbed complex less that of the reactants apart. It's negative where the gas binds, before it reacts. Only places near the reacting sites were searched.", "eV": {"r²SCAN+rVV10": -0.36, "HSE06-D3(BJ)": -0.26, "rev-vdW-DF2": -0.48, "RPBE": -0.18, "ωB97M-V on a cluster": -0.12}, "agreement": "The slab's 3 methods with dispersion agree on the sign, and span 0.22 eV, or 61% of r²SCAN+rVV10's value. RPBE, without dispersion, has the same sign as r²SCAN+rVV10.", "zero_point_term_to_add_eV": {"r²SCAN+rVV10": 0.01}}, {"quantity": "reaction energy", "definition": "The energy of the path's end less that of the reactants apart. It's negative where the step releases energy. The product is the minimum in which this path ends, and may not be the lowest.", "eV": {"r²SCAN+rVV10": -2.41, "HSE06-D3(BJ)": -2.3, "rev-vdW-DF2": -2.22, "RPBE": -1.45, "ωB97M-V on a cluster": -2.22}, "agreement": "The slab's 3 methods with dispersion agree on the sign, and span 0.19 eV, or 8% of r²SCAN+rVV10's value. RPBE, without dispersion, has the same sign as r²SCAN+rVV10.", "zero_point_term_to_add_eV": {"r²SCAN+rVV10": 0.04}}], "notes": ["HSE06-D3(BJ)'s values, and those on a cluster that build on them, are less sure, since the program warned of intermediate 1 (dispersion reference change).", "rev-vdW-DF2's values are less sure, since the program warned of intermediate 1 (changed spin)."], "states": {"about": "All of these are r²SCAN+rVV10's, unless a key names another method. An atom's number is its place in the cell, and a bonded neighbour is any atom within about 1.3 times the sum of the covalent radii, which at a saddle can be a mere contact. Energies count from the surface before the step, with any arriving gas far away. An imaginary wavenumber is from DFT's curvature along a direction that the optimiser's model gave, so its size is a lower limit. Bader's charges are left out where their basins were doubtful, and on a slab with covalent bonds between like atoms, where their signs can mislead. Löwdin's are on another scale, and are too positive by the electrons that their orbitals miss, as their mean shows. Atoms' moments are Hirshfeld's. A slab's gap and edges are those of the whole thin slab at its k-points, surface states and underside included, so they aren't the material's own. Those points omit Γ, so they can overstate even the slab's gap, and serve only to compare states. The dipole is the whole cell's, and is positive where its positive end is on top.", "in_order": [{"state": "the surface before the step", "is": "a minimum", "bonded_neighbours_Å": {"Si52": "C49 2.03, Cl76 2.05, Si44 2.39, Si43 2.39"}, "loewdin_charges_e": {"Si52": 0.62, "mean of all atoms": 0.04}, "gap_eV": {"r²SCAN+rVV10": 1.45, "HSE06-D3(BJ)": 1.91}, "band_edges_from_the_vacuum_eV": {"r²SCAN+rVV10": {"highest_filled": -6.23, "lowest_empty": -4.78}, "HSE06-D3(BJ)": {"highest_filled": -6.56, "lowest_empty": -4.66}}, "dipole_e_Å": -0.65}, {"state": "the arriving gas", "is": "an atom of Cl", "bonded_neighbours_Å": {"Cl81": "none"}, "loewdin_charges_e": {"Cl81": 0.01, "mean of all atoms": 0.01}, "moments_muB": {"molecule": 1.0, "Cl81": 1.0}}, {"state": "the adsorbed complex", "is": "a minimum off the path, the lowest that was found with the gas whole, which may lie at another site", "energy_eV": -0.36, "lengths_Å": {"Cl81–Cl73": 2.67, "Cl81–Cl76": 3.63}, "bonded_neighbours_Å": {"Cl73": "C49 1.85", "Cl76": "Si52 2.04", "Cl81": "none"}, "loewdin_charges_e": {"Cl73": 0.09, "Cl76": -0.17, "Cl81": -0.2, "mean of all atoms": 0.04}, "moments_muB": {"cell": 1.0, "Cl81": 0.72, "Cl73": 0.14}, "gap_eV": {"r²SCAN+rVV10": 0.31, "HSE06-D3(BJ)": 0.87}, "dipole_e_Å": -0.95}, {"state": "the path's start", "is": "a minimum", "energy_eV": -0.3, "lengths_Å": {"Si52–Cl81": 5.11}}, {"state": "saddle 1", "is": "a saddle", "energy_eV": -0.29, "lengths_Å": {"Si52–Cl81": 4.67}, "imaginary_wavenumber_per_cm": 35, "bonded_neighbours_Å": {"Si52": "C49 2.02, Cl76 2.04, Si44 2.39, Si43 2.40", "Cl81": "none"}, "loewdin_charges_e": {"Si52": 0.62, "Cl81": -0.21, "mean of all atoms": 0.04}, "moments_muB": {"cell": 1.0, "Cl81": 0.72, "Cl75": 0.14}, "gap_eV": {"r²SCAN+rVV10": 0.29, "HSE06-D3(BJ)": 0.82}, "dipole_e_Å": -0.89}, {"state": "intermediate 1", "is": "a minimum", "energy_eV": -1.83, "lengths_Å": {"Si52–Cl81": 3.23}, "bonded_neighbours_Å": {"Si52": "C49 1.99, Cl76 2.05, Si44 2.41, Si43 2.44", "Cl81": "Si43 2.16"}, "loewdin_charges_e": {"Si52": 0.61, "Cl81": -0.23, "mean of all atoms": 0.04}, "moments_muB": {"cell": -1.0, "Si36": -0.3, "Si43": -0.11}, "gap_eV": {"r²SCAN+rVV10": 0.45, "HSE06-D3(BJ)": 0.77}, "dipole_e_Å": -0.73, "other_bonds_since_the_reactants": "Si43–Cl81 formed"}, {"state": "saddle 2", "is": "a saddle", "energy_eV": -1.18, "lengths_Å": {"Si52–Cl81": 2.3}, "imaginary_wavenumber_per_cm": 265, "bonded_neighbours_Å": {"Si52": "Cl76 2.06, Cl81 2.30, Si44 2.38, Si43 2.48", "Cl81": "Si52 2.30"}, "loewdin_charges_e": {"Si52": 0.59, "Cl81": -0.26, "mean of all atoms": 0.04}, "moments_muB": {"cell": 1.0, "C49": 0.18, "Si43": 0.13, "Cl81": 0.13}, "gap_eV": {"r²SCAN+rVV10": 0.32, "HSE06-D3(BJ)": 0.65}, "dipole_e_Å": -0.7, "other_bonds_since_the_reactants": "C49–Si52 parted"}, {"state": "the path's end", "is": "a minimum", "energy_eV": -2.41, "lengths_Å": {"Si52–Cl81": 2.04}, "bonded_neighbours_Å": {"Si52": "Cl81 2.04, Cl76 2.06, Si43 2.34, Si44 2.34", "Cl81": "Si52 2.04"}, "loewdin_charges_e": {"Si52": 0.66, "Cl81": -0.19, "mean of all atoms": 0.04}, "moments_muB": {"cell": 1.0, "C49": 0.53, "Cl73": 0.14}, "gap_eV": {"r²SCAN+rVV10": 1.16, "HSE06-D3(BJ)": 1.67}, "dipole_e_Å": -0.62, "other_bonds_since_the_reactants": "C49–Si52 parted"}]}, "structures": {"about": "Positions in Å of the reacting groups and the atoms that hold them, with the vacuum along +z. The minima and saddles are r²SCAN+rVV10's. The slab is periodic in its plane, so two bonded atoms may be printed a cell apart.", "the path's start": "Si43 3.99 1.49 13.72; Si44 6.66 4.17 13.71; C49 3.21 4.94 14.53; Si52 4.63 3.52 14.80; Cl76 4.88 3.26 16.80; Cl81 4.77 0.24 18.70", "saddle 1": "Si43 3.99 1.50 13.75; Si44 6.66 4.17 13.70; C49 3.20 4.96 14.51; Si52 4.63 3.55 14.80; Cl76 4.91 3.43 16.82; Cl81 5.04 0.27 18.10", "saddle 2": "Si43 3.97 1.47 13.72; Si44 6.68 4.19 13.71; C49 3.04 5.08 14.50; Si52 4.84 3.41 15.00; Cl76 4.80 4.07 16.95; Cl81 5.93 1.47 15.61", "the path's end": "Si43 4.01 1.42 13.69; Si44 6.75 4.14 13.69; C49 2.65 5.50 14.38; Si52 5.32 2.83 15.01; Cl76 4.28 3.92 16.41; Cl81 6.48 1.60 16.16"}, "notes_on_the_results": {"doubts": ["By the path's end, C49–Si52 parted too. The search didn't ask for that, and the energies include it.", "At saddle 1 none of the step's own bonds is clearly forming or breaking: each is either well beyond a bond's length or little changed by the unstable mode, in which Cl81 moves most. So it's either a very loose saddle or that of another motion on the way, such as a group's turning. Values that rest on it are this path's, and a better path may lie lower.", "The program warned of the electronic state or energy of the path's end (changed spin)."]}, "run_times": ["r²SCAN+rVV10 relaxation, with the learned potential PET-MAD choosing the steps, 6 runs (80 to 81 atoms): 37 to 2,179 s each on 16 vCPUs (AMD EPYC, Intel Xeon).", "r²SCAN+rVV10 single point, with a search for lower electronic states, 11 runs (80 to 81 atoms): 51 to 303 s each on 16 vCPUs (AMD EPYC, Intel Xeon, Intel Xeon 6975P-C).", "search for the step's paths with the learned potential PET-MAD and D3(BJ), 2 runs (81 atoms): 1,834 to 4,360 s each on 16 vCPUs (AMD EPYC).", "starts for a second search with the learned potential PET-MAD and D3(BJ), 2 runs (81 atoms): 135 to 389 s each on 8 vCPUs (AMD EPYC, Intel Xeon).", "searches for saddles and their ends with a learned potential, and not DFT, 2 runs (81 atoms): 129 to 180 s each on one shared H100.", "r²SCAN+rVV10 relaxation of a molecule in the DFT code, with the learned potential PET-MAD choosing the steps (1 atoms): 75 s on 8 vCPUs (AMD EPYC).", "r²SCAN+rVV10 single point of a molecule in the DFT code, with a search for lower electronic states (1 atoms): 127 s on 8 vCPUs (AMD EPYC).", "r²SCAN+rVV10 search for saddles and their ends in the DFT code, with the learned potential PET-MAD choosing the steps, 2 runs (81 atoms): 6,670 to 7,531 s each on 16 vCPUs (AMD EPYC, Intel Xeon).", "search for the lowest product with the learned potential PET-MAD and D3(BJ) (81 atoms): 210 s on 16 vCPUs (AMD EPYC).", "single points on a second search's paths with the learned potential PET-MAD and D3(BJ) (81 atoms): 24 s on 4 vCPUs (AMD EPYC).", "rev-vdW-DF2 single point of a molecule in the DFT code, with a search for lower electronic states (1 atoms): 102 s on 8 vCPUs (AMD EPYC).", "RPBE single point of a molecule in the DFT code, with a search for lower electronic states (1 atoms): 35 s on 8 vCPUs (AMD EPYC).", "HSE06-D3(BJ) single point of a molecule in the DFT code, with a search for lower electronic states (1 atoms): 33 s on 8 vCPUs (AMD EPYC).", "rev-vdW-DF2 single point, with a search for lower electronic states (80 atoms): 48 s on 16 vCPUs (AMD EPYC).", "RPBE single point, with a search for lower electronic states (80 atoms): 35 s on 16 vCPUs (AMD EPYC).", "HSE06-D3(BJ) single point, with a search for lower electronic states (80 atoms): 24 s on one H100.", "rev-vdW-DF2 single points on 5 structures in the DFT code, with a search for lower electronic states (81 atoms): 583 s on 16 vCPUs (Intel Xeon 6975P-C).", "RPBE single points on 5 structures in the DFT code, with a search for lower electronic states (81 atoms): 696 s on 16 vCPUs (AMD EPYC 9755).", "HSE06-D3(BJ) single points on 5 structures in the DFT code, with a search for lower electronic states (81 atoms): 80 s on one H100.", "r²SCAN+rVV10 force constants by finite differences in the DFT code, 6 runs (80 to 81 atoms): 389 to 1,264 s each on 16 vCPUs (AMD EPYC, AMD EPYC 9755, Intel Xeon, Intel Xeon Platinum 8488C).", "r²SCAN+rVV10 force constants by finite differences in the DFT code (1 atoms): 80 s on 8 vCPUs (AMD EPYC).", "single points of a molecule or a capped cluster in HSE06-D3(BJ), ωB97M-V, r²SCAN+rVV10, in a triple-zeta basis, in the DFT code, 7 runs (1 to 31 atoms): 4 to 1,613 s each on 8 vCPUs (AMD EPYC, AMD EPYC 9755, Intel Xeon).", "search for open lines to the bond with the learned potential PET-MAD and D3(BJ) (81 atoms): 196 s on 16 vCPUs (Intel Xeon)."]}